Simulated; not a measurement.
{"formula": "SrAl2Te4", "space_group": "I422", "property": "spin–orbit splittings at the band edges", "method": {"name": "r²SCAN with spin–orbit coupling", "program": "dft", "known_error": "In our tests on 11 semiconductors with no atom heavier than tellurium, r²SCAN's split-off energies were typically 5% under the measured ones (in Carrier and Wei, arXiv:cond-mat/0403409), while its gaps are usually too narrow, and its spin splittings have had only one test against measurement (Sakano et al., arXiv:1205.3005)."}, "notes": ["The bands, and so the gap, were made self-consistent with spin–orbit coupling, with no atom moved.", "Coordinates of k are in the reciprocal axes of the conventional cell.", "The remaining notes are on the crystal's structure and ground state.", "The gap in r²SCAN+rVV10 is typically 20 to 30% too narrow, by our tests.", "With spin–orbit coupling a gap in r²SCAN+rVV10 is usually too narrow, so it needn't be nearer the real one than the gap without."], "caution": "The crystal's structure or ground state is in some doubt; see the notes after the results.", "structure": {"cell": {"a": 8.312, "c": 6.688}, "sites": [["Sr", "2a", 0, 0, 0], ["Al", "4c", 0, 0.5, 0], ["Te", "8j", 0.1727, 0.6727, 0.25]], "relaxed_in": "r²SCAN+rVV10", "starting_structure": "a calculated one from the Materials Project"}, "values": {"r²SCAN_gap_without_the_coupling_eV": 1.88, "r²SCAN_gap_with_the_coupling_eV": 1.68, "valence_top_at": "Γ", "conduction_bottom_at": "zone-boundary point k = (1, 0, 0)", "valence_spin_splitting_meV": 0, "valence_spin_splitting_coefficient_α_eV_Å": 0.07, "conduction_spin_splitting_meV": 0, "conduction_spin_splitting_coefficient_α_eV_Å": "under 0.05"}, "ground_state": {"method": "r²SCAN+rVV10", "program": "dft", "energy_above_hull_meV_per_atom": 13, "magnetic_order": "none"}, "notes_on_the_results": {"notes": ["Without the coupling, the valence edge at Γ has three levels within 216 meV. With it, the second pair of levels there lies 153 meV lower than the first, and the third 921 meV lower. The closest fit to one threefold level has a split-off energy of 828 meV. That doesn't count as a value, since without the coupling another level lies 588 meV lower, and the coupling here may be strong enough to mingle the two.", "Without the coupling, the conduction edge isn't a threefold level that lies clear of the other bands, so it gets no split-off energy.", "Spins at the valence edge: the band's two branches lie within 1 meV of each other. Near Γ they part by 2αk, with a linear coefficient α of 0.07 eV Å along [0 0 1] and under 0.05 across it. The spins point towards the point or away from it, in a radial pattern. Their component along any one axis makes up at most 55% of their squared length, with each direction of k weighted by its splitting squared. Rashba's pattern makes up 0% of the spins' squared length, with the same weights.", "Spins at the conduction edge: the band's two branches lie within 1 meV of each other. Near the zone-boundary point k = (1, 0, 0) they have no splitting that is linear in k, or one with a coefficient under 0.05 eV Å. The fit gives about 0.028, which is too small to be resolved here.", "The remaining notes are on the crystal's structure and ground state.", "The crystal lies 13 meV per atom above another structure of this formula, one built by analogy with a form of BaAl₂Te₄, in space group P4/nbm."]}, "run_times": {"this_property": ["r²SCAN single point, 2 runs (7 atoms): 7 s (45 k-points) and 13 s (192 k-points) on 4 vCPUs (AMD EPYC).", "r²SCAN single point with band energies, 2 runs (7 atoms, 45 k-points): 8 s (bands at 14 k-points) and 13 s (bands at 34 k-points) on 4 vCPUs (AMD EPYC).", "r²SCAN+SOC single point with band energies (7 atoms, 45 k-points, with a search for the band edges over many further k-points): 22 s on 16 vCPUs (AMD EPYC).", "Together these used 8.6 vCPU-minutes."]}}